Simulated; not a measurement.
{"formula": "NbNiPt5", "space_group": "P4/mmm", "property": "orbital make-up of the electronic states", "method": {"name": "r²SCAN, with Löwdin's projections of the states", "program": "our DFT code", "known_error": "In our tests on 61 crystals, our DFT code and VASP agreed within 0.05 eV on a centre and 1 point on a share nine times in ten, but another choice of orbitals often changes a share by 10 to 60% of itself, and typically moves a centre by 0.1 eV, or by 0.3 for an early metal's d and 0.7 for a metal's p."}, "notes": ["Our DFT code projects the states on free atoms' orbitals, made orthogonal by Löwdin's method, and our own script averages over energy, so counts and shares are approximate.", "A shell's centre is the mean energy of the middle 80% of its filled states, over all its element's atoms, and its marks are the means around their 10% and 90% points. Its count includes its share of the bonds, so a formally empty shell has one too.", "Energies are from the Fermi level, and states are counted down to −12 eV, or −17 for Nb 4d. A shell may have gaps between its marks, so its centre is a mean and needn't be a level. Weight in a distant band can pull a mark far out, and the centre too.", "Densities of states are of both spins, and are converged to about 5%, except beside narrow peaks and in dips. Those at the Fermi level are averaged over about 0.1 eV, so beside a steep edge they take in its tail.", "The rest of the states lies in shells that aren't named, such as most elements' outer s, or in no orbital, as between the atoms. Most metals' empty p shells aren't projected on, so their neighbours' counts and shares take in part of that weight.", "These states are calculated without spin–orbit coupling, which would split Pt 5d.", "The remaining notes are on the crystal's structure and ground state.", "r²SCAN can give a metal moments that are too large, or that the real one lacks, and can choose the wrong order."], "caution": "The crystal's structure or ground state is in some doubt; see the notes after the results.", "values": {"filled_shells": {"Nb 4d": {"electrons_per_atom": 4.1, "centre_eV": -3.74, "lower_mark_eV": -6.4, "upper_mark_eV": -0.8}, "Ni 3d": {"electrons_per_atom": 8.6, "centre_eV": -2.21, "lower_mark_eV": -4.6, "upper_mark_eV": -0.6}, "Pt 5d": {"electrons_per_atom": 8.9, "centre_eV": -3.6, "lower_mark_eV": -6.0, "upper_mark_eV": -1.1}}, "states_at_the_fermi_level_per_eV_per_atom": 0.62, "mean_states_per_eV_per_atom_in_ranges_from_the_fermi_level": {"−1.5 to 0 eV": 1.08, "−0.3 to 0 eV": 0.74, "0 to 0.3 eV": 0.54, "0 to 1.5 eV": 0.54}, "shares_at_the_fermi_level_percent": {"Pt 5d": 56, "Ni 3d": 24, "Nb 4d": 9, "the rest": 11}, "states_at_the_fermi_level_per_eV_per_atom_of_its_element": {"Nb 4d": 0.41, "Ni 3d": 1.03, "Pt 5d": 0.48}}, "structure": {"cell": {"a": 3.959, "c": 6.947}, "sites": [["Nb", "1a", 0, 0, 0], ["Ni", "1d", 0.5, 0.5, 0.5], ["Pt", "1c", 0.5, 0.5, 0], ["Pt", "4i", 0, 0.5, 0.2792]], "relaxed_in": "r²SCAN", "starting_structure": "a calculated one from the Alexandria database"}, "ground_state": {"method": "r²SCAN", "program": "our DFT code", "energy_above_hull_meV_per_atom": 50, "magnetic_order": "ferromagnetic", "kind_of_order_is_decided_in_this_method": false}, "notes_on_the_results": {"notes": ["Within 1.5 eV of the Fermi level the density of states, per eV and atom and averaged over about 0.1 eV, is highest (1.46) at the lower end of that range. Within 1.5 eV of the Fermi level it is lowest (0.31) at +0.80 eV.", "The remaining notes are on the crystal's structure and ground state.", "The magnetic order is undecided, since the lowest states are too close to rank with confidence."]}, "run_times": {"this_property": ["Our DFT code, r²SCAN single point with density of states (7 atoms, 405 k-points, 2,890-point k-mesh for the density of states, spin-polarised): 37 s on 16 vCPUs (Intel Xeon)."]}}